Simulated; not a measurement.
{"formula": "PdAuZn6", "space_group": "C2/m", "property": "orbital make-up of the electronic states", "method": {"name": "r²SCAN, with Löwdin's projections of the states", "program": "our DFT code", "known_error": "In our tests on 61 crystals, our DFT code and VASP agreed within 0.05 eV on a centre and 1 point on a share nine times in ten, but another choice of orbitals often changes a share by 10 to 60% of itself, and typically moves a centre by 0.1 eV, or by 0.3 for an early metal's d and 0.7 for a metal's p."}, "notes": ["Our DFT code projects the states on free atoms' orbitals, made orthogonal by Löwdin's method, and our own script averages over energy, so counts and shares are approximate.", "A shell's centre is the mean energy of the middle 80% of its filled states, over all its element's atoms, and its marks are the means around their 10% and 90% points. Its count includes its share of the bonds, so a formally empty shell has one too.", "In our tests against measurement (in arXiv:1505.05245 and arXiv:2007.11150), r²SCAN put the d states of Zn and Cd 1.6 to 3.2 eV too high.", "Energies are from the Fermi level, and states are counted down to −12 eV, or −17 for Zn 3d. A shell may have gaps between its marks, so its centre is a mean and needn't be a level. Weight in a distant band can pull a mark far out, and the centre too.", "Densities of states are of both spins, and are converged to about 5%, except beside narrow peaks and in dips. Those at the Fermi level are averaged over about 0.1 eV, so beside a steep edge they take in its tail.", "These states are calculated without spin–orbit coupling, which would split Au 5d."], "caution": "Some of these results are doubtful; see the notes after them.", "values": {"filled_shells": {"Pd 4d": {"electrons_per_atom": 9.6, "centre_eV": -3.22, "lower_mark_eV": -5.3, "upper_mark_eV": -1.9}, "Au 5d": {"electrons_per_atom": 9.8, "centre_eV": -5.29, "lower_mark_eV": -7.3, "upper_mark_eV": -3.7}, "Zn 3d": {"electrons_per_atom": 10.0, "centre_eV": -7.76, "lower_mark_eV": -8.4, "upper_mark_eV": -7.1}}, "states_at_the_fermi_level_per_eV_per_atom": 0.23, "mean_states_per_eV_per_atom_in_ranges_from_the_fermi_level": {"−1.5 to 0 eV": 0.3, "−0.3 to 0 eV": 0.24, "0 to 0.3 eV": 0.22, "0 to 1.5 eV": 0.21}, "shares_at_the_fermi_level_percent": {"Pd 4d": 7, "Au 5d": 3, "Zn 3d": 2, "the rest": 88}, "states_at_the_fermi_level_per_eV_per_atom_of_its_element": {"Pd 4d": 0.13, "Au 5d": 0.046, "Zn 3d": 0.005}}, "structure": {"cell": {"a": 11.939, "b": 4.468, "c": 4.785, "beta": 113.38}, "sites": [["Pd", "2a", 0, 0, 0], ["Au", "2d", 0, 0.5, 0.5], ["Zn", "4i", 0.1283, 0, 0.5836], ["Zn", "4i", 0.2453, 0, 0.1755], ["Zn", "4i", 0.3739, 0, 0.8402]], "relaxed_in": "r²SCAN", "starting_structure": "a calculated one from the Alexandria database"}, "ground_state": {"method": "r²SCAN", "program": "our DFT code", "energy_above_hull_meV_per_atom": 61, "magnetic_order": "none"}, "notes_on_the_results": {"notes": ["Within 1.5 eV of the Fermi level the density of states, per eV and atom and averaged over about 0.1 eV, is highest (0.35) at the lower end of that range. Within 1.5 eV of the Fermi level it is lowest (0.18) at +1.20 eV.", "The rest of the states lies in shells that aren't named, such as most elements' outer s, or in no orbital, as between the atoms. At the Fermi level it is so large that the named shells are a poor description. Most metals' empty p shells aren't projected on, so their neighbours' counts and shares take in part of that weight."]}, "run_times": {"this_property": ["Our DFT code, r²SCAN single point with density of states (8 atoms, 648 k-points, 3,840-point k-mesh for the density of states): 55 s on 16 vCPUs (Intel Xeon)."]}}